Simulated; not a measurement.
{"formula": "SrNi3Ti4O12", "space_group": "Im-3", "property": "refractive index and optical absorption", "method": {"name": "r²SCAN+U by independent particles, moved to HSE06's gap, without excitons, local fields, phonons or spin–orbit coupling", "program": "dft", "known_error": "We have no test on magnets, and in our tests on 54 other crystals with direct gaps over 1.2 eV, it missed the refractive index measured below the gap by 3% on average."}, "notes": ["In a magnet one shift for all transitions is crude, and those within an ion's own shell, which colour many such crystals, are missing.", "The onsets share the error of HSE06's gap. In our tests on 44 magnetic insulators of 3d metals, HSE06 missed the measured gap, mostly an edge of absorption, by 0.7 eV on average, and was usually too wide.", "The remaining notes are on the crystal's structure and ground state.", "In our tests on oxides of divalent Mn or Ni, the gap in r²SCAN with a U was mostly too narrow, by up to 1.8 eV.", "r²SCAN+U can choose the wrong magnetic order, or give one to a crystal that really has none."], "caution": "The crystal's structure or ground state is in some doubt; see the notes after the results.", "structure": {"cell": {"a": 7.46}, "sites": [["Sr", "2a", 0, 0, 0], ["Ni", "6b", 0, 0.5, 0.5], ["Ti", "8c", 0.25, 0.25, 0.25], ["O", "24g", 0, 0.1855, 0.3038]], "relaxed_in": "r²SCAN+U (U = 2.4 eV on Ni and 1.4 eV on Ti)", "starting_structure": "a calculated one from the Open Quantum Materials Database"}, "values": {"refractive_index_at_long_wavelengths": 2.36, "electronic_permittivity": 5.56, "refractive_index_at_589_nm": 2.48, "abbe_number": 14, "onset_of_direct_absorption_at_1_per_μm_eV": 3.28, "onset_above_band_gap_eV": 0.22, "onset_of_direct_absorption_at_10_per_μm_eV": 3.84, "direct_absorption_at_589_nm_per_μm": 0, "efficiency_of_an_ideal_solar_cell_0.5_μm_thick_by_direct_absorption_percent": 2.4}, "ground_state": {"method": "r²SCAN+U", "program": "dft", "energy_above_hull_meV_per_atom": 70, "magnetic_order": "ferromagnetic", "kind_of_order_is_decided_in_this_method": false}, "notes_on_the_results": {"notes": ["Every transition is moved up by 0.89 eV, which makes the least direct gap 3.06 eV, as in HSE06. That is also its band gap.", "The transition across r²SCAN+U's least direct gap, at H, is weak: its Kane energy 2|p|²/m is 0.03 eV, as a mean over polarisations. That is summed over the 3 transitions within about 0.03 eV of the lowest. The first transition at that point whose mean Kane energy is 1 eV or more lies 0.24 eV higher.", "Up to 10 eV, the mean ε₂, smoothed by 0.1 eV, has peaks of 6.4 at 4.5 eV, 7.5 at 5.4 eV, 4.9 at 6.9 eV and 5.1 at 7.8 eV.", "Sunlight (AM1.5G) offers 1.6 mA/cm² above the band gap of 3.06 eV, of which a film 500 nm thick on a mirror, with no reflection at its front, absorbs 0.9. With only the radiative loss of a perfect absorber with that gap, a film's efficiency would be 2.4%.", "The remaining notes are on the crystal's structure and ground state.", "The magnetic order is undecided, since the lowest states are too close to rank with confidence.", "The gap depends on the order: in r²SCAN+U and on the same k-points, another state, with opposed spins and no net moment, has a gap that is 0.14 eV wider."]}, "run_times": {"this_property": ["HSE06 single point with band energies (20 atoms, 32 k-points, bands at 1 k-point, spin-polarised): 34 s on 16 vCPUs (AMD EPYC).", "r²SCAN+U single point with independent-particle optics (20 atoms, 6×6×6 k-mesh, 185 bands, k·p interpolation between the k-points, spin-polarised): 97 s on 4 vCPUs (AMD EPYC).", "r²SCAN+U single point with independent-particle optics (20 atoms, 6×6×6 k-mesh, 1 k-point for the optics, 67 empty bands, spin-polarised): 47 s on 4 vCPUs (AMD EPYC).", "Together these used 19 vCPU-minutes."]}}